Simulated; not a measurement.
{"material": "amorphous Sn₅₂Si₂₁W₂₀Ga₇ oxide", "family": "amorphous oxide semiconductors", "design": {"base": "Sn", "second": "W", "second_percent": 20, "third": "Si", "third_percent": 21, "fourth": "Ga", "fourth_percent": 7}, "nominal_atomic_percent": {"Ga": 2.21, "O": 68.4, "Si": 6.64, "Sn": 16.43, "W": 6.32}, "method": "One cell of this glass, which learned potentials quenched from the melt and DFT then relaxed. One cell's values scatter about the glass's. Springs kept the hot anions from pairing. So fast a quench leaves more disorder than a real glass has, and the composition may really crystallise or unmix. VASP then calculated the cells in r²SCAN+rVV10 at one k-point, without spin. A cell counts as relaxed if no force is over 0.15 eV/Å. A learned potential proposes how the ions follow a strain or a field, and directions in which it slides are pinned. That can leave one cell's modulus a fifth too high. The moduli are Voigt's averages, an upper bound. Neighbours are counted within 1.32 times the cation's usual distance to its three nearest anions, and their means are over the cations. The mean bond length averages each kind of bond's median. The formation energy is from the elements' crystals and molecules, whose runs had their own cutoff and k-meshes, with no correction. The electrons' responses are plain r²SCAN's. The spectrum is of independent electrons on a finer mesh, with the empty bands raised by HSE06's shift. Tauc's line is fitted where α is 30,000 to 200,000 per cm, and no gap is given where it ends well below the cells' lowest transitions. The index is at 633 nm, from ε∞ in a finite field, with that spectrum's dispersion.", "check_against_measurements": {"summary": "Against measurements on dense films and bulk glasses of oxides and oxynitrides, this method's mean error, and its root-mean-square error in a change, were: density 1% low and 5% (45 cases); Young's modulus 18% low and 21% (29 cases); index 1% high and 3% (34 cases); dielectric constant κ 3% low and 37% (76 cases); Tauc gap 13% low and 23% (31 cases, and 1 with no value). Over amorphous materials of all sorts, they were 1% high and 2% for 50 bond lengths, and 1% high and 13% for 53 coordination numbers. No formation energy or thermal conductivity was compared.", "properties": {"density": {"bar": "met", "least_change_taken_as_resolved": "12%"}, "Young's modulus": {"bar": "missed, with an error in a change of 21% (23% among films), against a bar of 11% and 64% for predicting no change", "least_change_taken_as_resolved": "26%"}, "refractive index": {"bar": "missed, with an error in a change of 4.1% among films, against a bar of 3.5% and 19% for predicting no change", "least_change_taken_as_resolved": "7%"}, "dielectric constant κ": {"bar": "missed, with an error in a change of 37% (45% among films), against a bar of 15% and 90% for predicting no change", "least_change_taken_as_resolved": "57%"}, "mean bond length": {"bar": "missed, with an error in a change of 2.7% among films, against a bar of 2% and 22% for predicting no change", "least_change_taken_as_resolved": "4%"}, "mean coordination number": {"bar": "missed, with an error in a change of 13% (15% among films), against a bar of 10% and 69% for predicting no change", "least_change_taken_as_resolved": "17%"}}}, "atoms_in_the_cell": {"Ga": 2, "O": 67, "Si": 7, "Sn": 16, "W": 6}, "density_g_per_cm3": 5.253, "youngs_modulus_gpa": 75.878, "mean_coordination": 4.903, "mean_bond_length_angstrom": 1.908, "formation_energy_ev_per_atom": -2.09, "static_dielectric_constant": 10.2, "refractive_index": 1.851, "tauc_gap_ev": 3.75, "bulk_modulus_gpa": 50.69, "shear_modulus_gpa": 30.339, "electronic_dielectric_constant": 3.304, "hse06_gap_between_levels_at_gamma_ev": 3.651, "failures": [], "structure_from_the_learned_potential": {"cubic_cell_side_angstrom": 11.238, "positions_angstrom": {"Ga": [[11.066, 3.671, 8.29], [7.951, 7.433, 11.129]], "O": [[1.433, 4.28, 8.94], [4.251, 8.828, 4.659], [1.678, 9.453, 10.417], [5.575, 10.594, 2.164], [6.835, 10.901, 9.467], [10.304, 4.16, 6.723], [0.698, 4.185, 4.552], [5.522, 6.253, 4.386], [7.038, 8.239, 7.605], [6.057, 1.298, 3.845], [2.553, 2.945, 0.192], [2.705, 10.949, 1.407], [1.002, 10.531, 8.149], [0.08, 6.18, 2.946], [6.049, 1.878, 6.332], [3.788, 7.949, 1.806], [8.159, 7.015, 4.825], [8.024, 9.646, 5.398], [2.384, 6.256, 4.211], [4.036, 4.257, 9.272], [0.104, 6.617, 5.555], [3.588, 9.993, 8.603], [9.873, 7.592, 7.357], [2.449, 2.139, 7.64], [3.516, 11.124, 5.77], [8.631, 10.734, 2.895], [7.828, 2.533, 9.009], [7.453, 9.225, 0.178], [2.278, 8.635, 6.134], [9.119, 9.61, 9.342], [9.993, 2.422, 3.026], [0.609, 9.168, 1.987], [11.16, 0.348, 1.552], [8.231, 6.817, 9.505], [7.31, 1.807, 1.67], [2.588, 4.183, 2.465], [5.286, 1.045, 0.128], [10.891, 1.915, 8.724], [4.728, 4.461, 0.882], [6.232, 6.968, 0.443], [5.729, 6.284, 8.822], [9.014, 4.744, 4.64], [10.537, 9.874, 6.512], [7.462, 5.611, 2.435], [7.21, 4.571, 10.827], [3.668, 5.89, 6.81], [9.826, 4.556, 9.463], [9.566, 7.379, 0.836], [8.684, 0.164, 7.399], [1.303, 7.138, 8.402], [9.916, 8.36, 3.372], [11.229, 1.591, 5.71], [3.473, 6.613, 10.288], [7.727, 5.643, 7.205], [5.059, 1.185, 8.421], [4.608, 9.348, 10.99], [1.103, 7.081, 0.602], [8.811, 0.255, 11.23], [8.311, 1.987, 5.335], [6.98, 8.419, 2.846], [2.711, 0.658, 9.957], [6.588, 3.802, 4.456], [3.773, 2.905, 5.206], [1.872, 10.05, 4.016], [9.401, 2.819, 0.351], [1.662, 1.36, 3.346], [4.227, 2.264, 2.2]], "Si": [[2.998, 9.751, 5.155], [6.806, 2.264, 4.887], [8.142, 10.325, 10.4], [0.866, 5.829, 4.347], [3.525, 3.516, 1.332], [2.173, 10.475, 9.256], [7.173, 6.748, 8.278]], "Sn": [[2.693, 2.713, 9.508], [5.259, 5.504, 10.566], [9.437, 5.967, 6.236], [0.541, 8.311, 7.043], [5.6, 8.681, 1.39], [3.882, 6.987, 5.239], [2.289, 3.071, 4.019], [2.835, 8.189, 0.102], [8.695, 9.286, 7.37], [9.307, 1.169, 1.697], [2.774, 5.818, 8.546], [4.763, 11.01, 9.9], [10.013, 2.962, 4.912], [4.001, 1.553, 6.63], [10.831, 0.533, 7.313], [7.041, 1.094, 7.948]], "W": [[8.371, 9.17, 3.716], [1.38, 11.029, 2.472], [7.197, 5.558, 4.106], [5.69, 1.12, 1.937], [11.082, 7.57, 1.766], [8.565, 3.595, 10.255]]}}, "structure_relaxed_by_dft": {"cubic_cell_side_angstrom": 11.172, "positions_angstrom": {"Ga": [[11.002, 3.657, 8.244], [7.889, 7.368, 11.039]], "O": [[1.436, 4.268, 8.88], [4.283, 8.805, 4.635], [1.638, 9.365, 10.373], [5.541, 10.524, 2.164], [6.78, 10.822, 9.406], [10.209, 4.151, 6.694], [0.707, 4.164, 4.561], [5.527, 6.258, 4.351], [6.95, 8.225, 7.555], [5.979, 1.281, 3.87], [2.491, 2.912, 0.199], [2.745, 10.914, 1.379], [0.978, 10.408, 8.095], [0.064, 6.127, 2.943], [6.021, 1.937, 6.33], [3.744, 7.875, 1.843], [8.187, 7.029, 4.74], [7.969, 9.6, 5.378], [2.393, 6.242, 4.158], [4.035, 4.177, 9.199], [0.13, 6.6, 5.54], [3.571, 9.904, 8.557], [9.826, 7.559, 7.352], [2.379, 2.072, 7.598], [3.514, 11.103, 5.721], [8.537, 10.677, 2.879], [7.813, 2.544, 8.952], [7.406, 9.161, 0.19], [2.295, 8.592, 6.094], [9.074, 9.534, 9.298], [9.974, 2.409, 3.005], [0.734, 9.051, 1.915], [11.074, 0.29, 1.527], [8.15, 6.747, 9.405], [7.254, 1.827, 1.7], [2.522, 4.179, 2.446], [5.23, 1.063, 0.141], [10.837, 1.895, 8.693], [4.703, 4.385, 0.88], [6.165, 6.914, 0.433], [5.646, 6.232, 8.747], [8.979, 4.742, 4.585], [10.466, 9.826, 6.42], [7.437, 5.561, 2.369], [7.167, 4.547, 10.788], [3.632, 5.812, 6.727], [9.8, 4.573, 9.428], [9.499, 7.292, 0.815], [8.627, 0.182, 7.377], [1.357, 7.137, 8.37], [9.923, 8.374, 3.294], [0.022, 1.61, 5.694], [3.451, 6.536, 10.254], [7.626, 5.645, 7.068], [5.007, 1.195, 8.4], [4.561, 9.269, 10.939], [1.083, 6.935, 0.557], [8.723, 0.283, 11.157], [8.275, 1.975, 5.298], [6.947, 8.348, 2.827], [2.665, 0.63, 9.904], [6.56, 3.798, 4.397], [3.736, 2.959, 5.213], [1.882, 9.992, 3.986], [9.384, 2.805, 0.37], [1.614, 1.343, 3.313], [4.146, 2.245, 2.237]], "Si": [[3.016, 9.716, 5.123], [6.765, 2.268, 4.868], [8.085, 10.258, 10.343], [0.882, 5.801, 4.333], [3.467, 3.488, 1.333], [2.15, 10.374, 9.21], [7.078, 6.714, 8.185]], "Sn": [[2.653, 2.68, 9.454], [5.225, 5.44, 10.506], [9.391, 5.965, 6.192], [0.557, 8.299, 7.025], [5.549, 8.614, 1.402], [3.876, 6.967, 5.203], [2.276, 3.034, 3.987], [2.784, 8.099, 0.137], [8.634, 9.239, 7.333], [9.246, 1.157, 1.701], [2.792, 5.78, 8.488], [4.717, 10.938, 9.867], [9.97, 2.963, 4.881], [3.975, 1.585, 6.608], [10.773, 0.525, 7.265], [6.987, 1.109, 7.928]], "W": [[8.334, 9.097, 3.705], [1.391, 10.934, 2.425], [7.191, 5.545, 4.048], [5.633, 1.122, 1.958], [11.025, 7.489, 1.735], [8.545, 3.597, 10.216]]}}, "run_times": ["melt and quench on the learned potential PET-MAD-S 1.6 (with VASP's single points, to correct its pressure), 6 runs (98 to 102 atoms): 1,973 to 8,838 s each on 16 vCPUs (AMD EPYC, Intel Xeon).", "r²SCAN+rVV10 relaxation in VASP, 6 runs (98 to 102 atoms): 1,362 to 4,791 s each on 16 vCPUs (AMD EPYC, Intel Xeon).", "r²SCAN response to a field in VASP, 4 runs (98 to 102 atoms): 1,587 to 4,410 s each on 16 vCPUs (AMD EPYC, Intel Xeon).", "r²SCAN+rVV10 force constants in VASP, 4 runs (98 to 102 atoms): 1,592 to 1,867 s each on 16 vCPUs (AMD EPYC).", "r²SCAN+rVV10 elastic constants in VASP, 6 runs (98 to 102 atoms): 2,028 to 4,379 s each on 16 vCPUs (AMD EPYC).", "HSE06 levels in VASP, 4 runs (98 to 102 atoms): 315 to 416 s each on 16 vCPUs (AMD EPYC).", "r²SCAN optical spectrum in VASP, 4 runs (98 to 102 atoms): 1,389 to 1,750 s each on 16 vCPUs (AMD EPYC, Intel Xeon)."]}